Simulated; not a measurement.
{"formula": "BaCu2O2", "space_group": "I4_1/amd", "property": "vacancy", "of": {"defect": "Cu vacancy", "charge": 0}, "method": {"name": "r²SCAN supercell, relaxed in a fixed cell", "program": "dft", "known_error": "In 25 pure metals the vacancy's energy was 0.3 eV from the measured one on average and up to 1.1 eV off, and five vacancies other than O's in compounds with a gap were 0.2 to 1.1 eV too low; no alloy or metallic compound was checked, and of magnetic compounds only two oxides, whose O vacancies were 0.3 and 0.9 eV too high."}, "notes": ["It is in a supercell of 60 atoms that repeats every 10.4 Å.", "In the compound the chemical potential of Cu is at most its element's, and wherever it is lower, the vacancy costs less by as much.", "This functional tends to spread holes that may really be localised, with a distortion and a deep level, and no starting structure was made to localise one.", "Only the neutral defect was calculated, though in a crystal with a gap a charged one may cost less.", "The remaining notes are on the crystal's structure and ground state.", "r²SCAN puts Cu's and Ag's filled d levels too high, so such a compound's gap is typically 0.8 to 1.5 eV too narrow, and can close."], "values": {"formation_energy_with_its_atom_put_in_its_element_eV": 1.1, "the_same_with_no_atom_moved_eV": 1.65, "element_as": "fcc Cu (space group Fm-3m)", "change_of_net_moment_muB": null}, "structure": {"origin_choice": 2, "cell": {"a": 5.729, "c": 10.034}, "sites": [["Ba", "4a", 0, 0.75, 0.125], ["Cu", "8d", 0, 0, 0.5], ["O", "8e", 0, 0.25, 0.1372]], "relaxed_in": "r²SCAN", "starting_structure": "a measured one from the Crystallography Open Database"}, "ground_state": {"method": "r²SCAN", "program": "dft", "energy_above_hull_meV_per_atom": 0, "magnetic_order": "none"}, "notes_on_the_results": {"notes": ["Relaxing moves the nearest atoms: 2 O by 0.44 Å outwards on average.", "It has a moment of 0.76 μB. This cell's electrons don't divide between the spins in whole numbers, as a lone defect's would, so its moment is unsure. The crystal's gap in r²SCAN is 1.58 eV, and the vacancy leaves 1.0 holes in the valence band or near it.", "A learned potential (PET-OMat) gave DFT its first guess, and found no other low minimum by pushing the atoms around this vacancy. From the undistorted crystal, DFT reached the same energy."]}, "run_times": {"this_property": ["The learned potential PET-OMat, relaxations of a supercell with a vacancy (59 atoms, 1 defect position): 33 s on 16 vCPUs (Intel Xeon).", "r²SCAN relaxation in a fixed cell, 5 runs (8 k-points): from 2.0 min (59 atoms, 6 steps) to 5.7 min (59 atoms, spin-polarised, 5 steps) on 16 vCPUs, summing to 19 min.", "r²SCAN single point, 6 runs (59 atoms, spin-polarised): from 81 s (8 k-points) to 3.7 min (3×3×3 k-mesh) on 16 vCPUs (AMD EPYC), summing to 14 min.", "r²SCAN single point, 2 runs (10 atoms): 4 s (48 k-points) and 13 s (162 k-points) on 4 vCPUs (AMD EPYC).", "Together these used 9.1 vCPU-hours.", "Its runs, timed or not, include those on the perfect crystal, but not any shared ones behind its element's energy."]}}